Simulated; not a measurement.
{"formula": "Sm2OS2", "space_group": "P2_1/c", "property": "surface energy and band edges", "of": {"face": "(0 0 1)", "termination": "S, with S at 0.27 Å and O at 0.83 Å beneath it as cut"}, "method": {"name": "r²SCAN on a slab, with HSE06 for the band edges that are marked so", "program": "our DFT code", "known_error": "In our tests on ten faces, ionisation energies were on average 0.4 eV off in HSE06 and 0.8 in r²SCAN, and up to 1.1 and 1.7 too low (MgO), and seven faces' affinities 0.3 and 0.4 eV off on average, and up to 0.9 and 1.2; the surface energy is untested."}, "notes": ["The cut breaks 13.4 Sm–S (2.87 to 3.18 Å) and 3.4 Sm–O (2.32 Å) bonds per nm², for the two new faces together.", "The band edges leave out the 4f levels of Sm, which may really lie in the gap and set the ionisation energy or the affinity.", "The slab is bare and stoichiometric. A learned potential (PET-OMat) chose its cut and starting positions, from which r²SCAN relaxed it, with its middle held. A reconstruction may have been missed.", "The remaining notes are on the crystal's structure and ground state.", "Sm is calculated as trivalent, with its 4f electrons held in the core, so their moment and levels are left out. Its PAW file is pslibrary's, regenerated with an added f projector that was set by agreement with VASP.", "Sm's empty 4f level may really lie below the conduction band, and narrow the gap.", "The gap in r²SCAN is usually too narrow, unless a real 4f level lies inside it."], "caution": "The crystal's structure or ground state is in some doubt; see the notes after the results.", "values": {"surface_energy_J_per_m2": 0.88, "ionisation_energy_eV": 6.28, "electron_affinity_eV": 3.5, "ionisation_energy_hse06_eV": 6.66, "electron_affinity_hse06_eV": 3.29, "gap_at_face_eV": 2.77, "tensile_surface_stress_averaged_over_directions_N_per_m": 0.4, "outer_atoms_move_out_from_slab_middle_A": {"S": -0.04}}, "structure": {"cell": {"a": 8.442, "b": 7.071, "c": 6.998, "beta": 99.01}, "sites": [["Sm", "4e", 0.079, 0.1389, 0.3173], ["Sm", "4e", 0.362, 0.5549, 0.249], ["O", "4e", 0.117, 0.0875, 0.6493], ["S", "4e", 0.1777, 0.6401, 0.5681], ["S", "4e", 0.4224, 0.2237, 0.4706]], "relaxed_in": "r²SCAN", "starting_structure": "a calculated one from the Materials Project", "slab": {"atoms": 60, "thickness_A": 20.7, "surface_cell": {"a": 7.07, "b": 8.44, "gamma": 90.0}}}, "ground_state": {"method": "r²SCAN", "program": "our DFT code", "energy_above_hull_meV_per_atom": 4, "magnetic_order_without_4f_moments": "none"}, "notes_on_the_results": {"notes": ["The remaining notes are on the crystal's structure and ground state.", "Learned potentials relaxed some other structures of this formula and put them higher, and DFT didn't calculate them, so one may still be lower."]}, "run_times": {"this_property": ["The learned potential PET-OMat, first guess at the structure, which DFT may not use (20 atoms): 12 s on 4 vCPUs (AMD EPYC).", "The learned potential PET-OMat, screening and relaxations of candidate slabs, 4 runs: from 75 s (at most 128 atoms, 1 face) to 6.4 min (at most 128 atoms, 16 faces) on 16 vCPUs (AMD EPYC), summing to 13 min.", "Our DFT code, r²SCAN relaxation in a fixed cell, 6 runs (cell with vacuum): from 24 s (60 atoms, 9 k-points, 4 steps) to 69 s (120 atoms, 3 k-points, 7 steps) on 16 vCPUs (AMD EPYC), summing to 3.7 min.", "Our DFT code, r²SCAN single point, 8 runs (cell with vacuum): from 12 s (40 atoms, 9 k-points) to 66 s (120 atoms, 6 k-points) on 16 vCPUs (AMD EPYC), summing to 3.4 min.", "Our DFT code, r²SCAN single point, 4 runs: from 11 s (20 atoms, 3×3×3 k-mesh) to 24 s (40 atoms, 4 k-points, cell with vacuum) on 4 vCPUs (AMD EPYC), summing to 63 s.", "Our DFT code, r²SCAN single point with band energies, 3 runs (cell with vacuum): from 41 s (60 atoms, 9 k-points, bands at 16 k-points) to 2.8 min (120 atoms, 6 k-points, bands at 14 k-points) on 16 vCPUs (AMD EPYC), summing to 4.4 min.", "Our DFT code, r²SCAN single point with band energies, 2 runs (20 atoms, bands at 1 k-point): 10 s (3×3×3 k-mesh) and 11 s (24 k-points) on 4 vCPUs (AMD EPYC).", "Our DFT code, HSE06 single point with band energies (20 atoms, 24 k-points, bands at 2 k-points): 3.9 min on 16 vCPUs (AMD EPYC).", "Our DFT code, HSE06 single point (80 atoms, 2 k-points, cell with vacuum): 65 min on 32 vCPUs (AMD EPYC).", "Our DFT code, HSE06 single point, 2 runs (40 atoms, 4 k-points, cell with vacuum): 9.8 to 12 min each on 16 vCPUs (AMD EPYC).", "Together these used 48 vCPU-hours.", "These runs were for 3 cuts of its faces together."]}}